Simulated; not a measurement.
{"formula": "NiC6N2H4Br2", "space_group": "Pmc2_1", "property": "relaxed structure and formation energy", "method": {"name": "r²SCAN+rVV10", "program": "dft", "known_error": "On molecular and organic crystals with hydrogen in our tests, none with a Hubbard U, it put 14 formation energies 0.1 eV per atom below their measured enthalpies, and made volumes 5% too small, on average. Its competing phases and elements may have used any of our builds. Put on one zero, their energies agreed within 0.13 meV per atom in nine of ten, but about one magnetic run in fifty ended in another state."}, "notes": ["The hull is built from a list of measured and predicted phases of these elements, in the same method. Most of those were relaxed by a learned potential and then loosely by DFT, which in a few left the potential's cell as it was.", "In our tests the cohesive energies of 22 transition metals missed by 0.4 eV per atom on average, and a compound carries its elements' errors in proportion.", "The formation energy leaves out zero-point energy, which matters with so much hydrogen.", "An organic compound can lie far above the hull and still keep, since its bonds change only over high barriers.", "A label such as C1 counts that element's sites, in the structure's order.", "Our list of phases has no other structure of this formula, so none was compared.", "Without a U, the gap in r²SCAN+rVV10 of a compound with moments on an open d shell can be several times too narrow.", "r²SCAN+rVV10 can choose the wrong magnetic order, or give one to a crystal that really has none."], "caution": "Some of these results are doubtful; see the notes after them.", "structure": {"cell": {"a": 3.682, "b": 7.131, "c": 15.83}, "sites": [["Ni", "2a", 0, 0.101, 0], ["C", "2a", 0, 0.1426, 0.3364], ["C", "2a", 0, 0.1591, 0.1841], ["C", "2a", 0, 0.2517, 0.2617], ["C", "2a", 0, 0.4394, 0.1123], ["C", "2a", 0, 0.448, 0.2637], ["C", "2a", 0, 0.459, 0.6872], ["N", "2a", 0, 0.0492, 0.3958], ["N", "2a", 0, 0.2512, 0.1108], ["H", "2a", 0, 0.0078, 0.1807], ["H", "2a", 0, 0.3077, 0.684], ["H", "2a", 0, 0.4772, 0.8233], ["H", "2a", 0, 0.4906, 0.5517], ["Br", "2b", 0.5, 0.1172, 0.5569], ["Br", "2b", 0.5, 0.311, 0.9386]], "relaxed_in": "r²SCAN+rVV10", "before_relaxation": {"source": "a measured one from the Crystallography Open Database", "space_group": "Pmc2_1", "cell": {"a": 3.702, "b": 7.205, "c": 16}, "sites": [["Ni", "2a", 0, 0.1031, 0], ["C", "2a", 0, 0.1478, 0.3381], ["C", "2a", 0, 0.1567, 0.1873], ["C", "2a", 0, 0.2518, 0.2615], ["C", "2a", 0, 0.4341, 0.1137], ["C", "2a", 0, 0.4444, 0.2599], ["C", "2a", 0, 0.4576, 0.6866], ["N", "2a", 0, 0.0586, 0.3957], ["N", "2a", 0, 0.2476, 0.1147], ["H", "2a", 0, 0.0194, 0.1902], ["H", "2a", 0, 0.315, 0.6872], ["H", "2a", 0, 0.4817, 0.8107], ["H", "2a", 0, 0.499, 0.5602], ["Br", "2b", 0.5, 0.1125, 0.5565], ["Br", "2b", 0.5, 0.3078, 0.9383]]}}, "values": {"formation_energy_eV_per_atom": -0.077, "energy_above_hull_meV_per_atom": 246, "cohesive_energy_eV_per_atom": 4.95, "band_gap_eV": 1.81, "gap_is_direct": false, "least_direct_gap_eV": 2.24, "density_g_per_cm3": 2.58, "volume_Å3_per_atom": 13.86, "magnetic_order": "ferromagnetic", "kind_of_order_is_decided_in_this_method": false, "net_moment_μB_per_formula_unit": 2.0, "dimensions_of_bonding": 2, "is_polar": true, "nearest_neighbours_Å": {"C–H": 1.08, "C–N": 1.15, "C–C": 1.38, "Ni–N": 1.97, "Ni–Br": 2.56}, "neighbours": {"Ni": "2 N at 1.97 and 2.06 Å (178° apart) and 4 Br (2 at 2.56 and 2 at 2.57 Å) [NiN₂Br₄ octahedron]", "C1": "1 N at 1.15 Å and 1 C at 1.42 Å (N–C–C 178°)", "C2 and C4": "1 H at 1.08 Å, 1 N at 1.33 to 1.34 Å and 1 C at 1.39 to 1.40 Å (N–C–C 122°)", "C3": "3 C (2 at 1.40 and 1 at 1.42 Å)", "C5 and C6": "1 H at 1.08 Å and 2 C at 1.38 to 1.40 Å (C–C–C 117 to 120°)", "N1": "1 C at 1.15 Å and 1 Ni at 1.97 Å (C–N–Ni 178°)", "N2": "2 C at 1.33 and 1.34 Å (119° apart) and 1 Ni at 2.06 Å", "H1, H2, H3 and H4": "1 C at 1.08 Å", "Br1 and Br2": "2 Ni at 2.56 to 2.57 Å (91 to 92° apart)"}, "shortest_distances_of_other_pairs_Å": {"Ni–Ni": 3.68}, "lowest_mixture_of_other_formulas": [{"formula": "Ni(NH3)2Br2", "space_group": "C2/m", "share_of_atoms": 0.489, "formation_energy_eV_per_atom": -0.561, "structure_is_from": "the Materials Project"}, {"formula": "C", "share_of_atoms": 0.4}, {"formula": "NiBr2", "space_group": "R-3m", "share_of_atoms": 0.067, "formation_energy_eV_per_atom": -0.695, "structure_is_from": "the Materials Project"}, {"formula": "N2", "space_group": "P4_2/mnm", "share_of_atoms": 0.044, "formation_energy_eV_per_atom": -0.047, "structure_is_from": "the Materials Project"}], "energy_above_that_mixture_meV_per_atom": 246}, "measured": ["Measured at 298 K: a = 3.702 Å, b = 7.205 Å and c = 16.000 Å (Heine et al., CrystEngComm, 2018; COD 7231805). The relaxed volume is 2.6% smaller. In the measured cell, the relaxed fractional coordinates put every atom but H within 0.08 Å of its measured place, and every H within 0.22 Å. A measured place of H is often rough, above all where it was found with X-rays, which hardly see H and put it too near the atom that it is bonded to. One C atom's nearest N in the measured crystal lies at 1.12 Å, and in the relaxed one those two lie 1.15 Å apart. Either the calculation or the measurement may be at fault, since published coordinates are often much less sure than the cell.", "Measured: volume 14.22 Å³/atom (298 K, diffraction)."], "notes_on_the_results": {"notes": ["DFT reaches this structure both by itself and after a learned potential has taken the relaxation's first steps. No distortion of lower symmetry was looked for, except any that an order of spins or orbitals brings, so the crystal may be unstable against one.", "Through its 2 N and 4 Br, Ni shares edges with 2 Ni. That count leaves out C.", "The strongest bonds, judged by their lengths, form layers, and the shortest contact between those is H–H at 2.25 Å. Between atoms other than H it is C–Br at 3.69 Å.", "The formation energy is relative to ferromagnetic fcc Ni, graphite, N₂ molecules, H₂ molecules and solid Br₂.", "The magnetic order is undecided, since the lowest states are too close to rank with confidence.", "The band gap runs from the top of the valence bands at the zone-boundary point k = (0, 0.5, 0) in the majority spin to the bottom of the conduction bands at the zone-boundary point k = (0.5, 0.5, 0) in the other. The least direct gap within one spin lies at a point near k = (0.5, 0.2, 0). Here k is in the reciprocal axes of the conventional cell."]}, "run_times": {"relaxation_and_ground_state": ["The learned potential PET-OMat, first guess at the structure, which DFT may not use (30 atoms): 13 s on 4 vCPUs (AMD EPYC).", "r²SCAN+rVV10 single point, 21 runs (spin-polarised): from 11 s (30 atoms, 36 k-points, light settings) to 1.7 min (120 atoms, 18 k-points, light settings) on 16 vCPUs (AMD EPYC), summing to 7.9 min.", "r²SCAN+rVV10 single point (30 atoms, 24 k-points, light settings): 15 s on 4 vCPUs (AMD EPYC).", "r²SCAN+rVV10 relaxation, 6 runs (spin-polarised): from 21 s (30 atoms, 16 k-points, 6 steps) to 2.5 min (120 atoms, 32 k-points, 5 steps) on 16 vCPUs (AMD EPYC), summing to 6.4 min.", "r²SCAN+rVV10 single point with band energies, 2 runs (30 atoms, 128 k-points, spin-polarised): 50 s (bands at 57 k-points) and 76 s (bands at 38 k-points) on 16 vCPUs (AMD EPYC).", "Together these used 4.4 vCPU-hours."]}}